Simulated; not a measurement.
{"formula": "Li3TaO4", "space_group": "C2/m", "property": "band gap", "method": {"name": "HSE06, without phonons or spin–orbit coupling, but for the values that name the coupling", "program": "dft"}, "notes": ["The change that spin–orbit coupling makes to the gap is from HSE06 made self-consistent with it.", "Coordinates of k are in the reciprocal axes of the conventional cell."], "caution": "The crystal's structure or ground state is in some doubt; see the notes after the results.", "values": {"band_gap_eV": 4.2, "gap_type": "indirect", "valence_top_at": "zone-boundary point k = (1, 0, −0.5)", "conduction_bottom_at": "zone-boundary point k = (1, 0, 0)", "least_direct_gap_eV": 4.28, "least_direct_gap_at": "zone-boundary point k = (1, 0, −0.5)", "band_gap_with_spin_orbit_eV": 4.21, "least_direct_gap_with_spin_orbit_eV": 4.28}, "measured": ["Measured on Li3TaO4 (alloy, Fm-3m): band gap 4.65 eV.", "Measured on Li3TaO4 (alloy, Fm-3m): smallest direct gap 4.95 eV (diffuse reflectance)."], "structure": {"cell": {"a": 9.82, "b": 3.041, "c": 5.113, "beta": 102.5}, "sites": [["Li", "2a", 0, 0, 0], ["Li", "4i", 0.2486, 0, 0.7925], ["Ta", "2d", 0, 0.5, 0.5], ["O", "4i", 0.1119, 0, 0.3907], ["O", "4i", 0.38, 0, 0.1451]], "relaxed_in": "r²SCAN", "starting_structure": "a calculated one from the Open Quantum Materials Database"}, "ground_state": {"method": "r²SCAN", "program": "dft", "energy_above_hull_meV_per_atom": 60, "band_gap_eV": 3.17, "band_gap_with_spin_orbit_eV": 3.18, "magnetic_order": "none"}, "notes_on_the_results": {"notes": ["The remaining notes are on the crystal's structure and ground state.", "The crystal lies 60 meV per atom above another structure of this formula, a measured one (COD 2202041) in space group C2/c."], "on_the_method": {"known_error": "In our tests on 35 oxides of early transition metals to which it gave over 4 eV, HSE06's gap was always wider than the measured one, mostly an edge of absorption, by 1.0 eV on average."}}, "run_times": {"this_property": ["HSE06 single point with band energies, 2 runs (8 atoms): 5 s (64 k-points, bands at 1 k-point) and 7 s (72 k-points, bands at 5 k-points) on 16 vCPUs (AMD EPYC).", "HSE06+SOC single point with band energies (8 atoms, 64 k-points, bands at 1 k-point): 17 s on 16 vCPUs (AMD EPYC).", "Together these used 7.7 vCPU-minutes."]}}